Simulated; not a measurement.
{"formula": "Na8SnSb4", "space_group": "Fd-3m", "property": "vacancy", "of": {"defect": "Sb vacancy", "charge": 0}, "method": {"name": "r²SCAN+rVV10 supercell, relaxed in a fixed cell", "program": "dft", "known_error": "In 25 pure metals the vacancy's energy was 0.3 eV from the measured one on average and up to 1.1 eV off, and five vacancies other than O's in compounds with a gap were 0.2 to 1.1 eV too low; no alloy or metallic compound was checked, and of magnetic compounds only two oxides, whose O vacancies were 0.3 and 0.9 eV too high."}, "notes": ["It is in a supercell of 78 atoms that repeats every 10.4 Å.", "In the compound the chemical potential of Sb is at most its element's, and wherever it is lower, the vacancy costs less by as much.", "This functional tends to spread electrons that may really be localised, with a distortion and a deep level, and no starting structure was made to localise a single one.", "Only the neutral defect was calculated, though in a crystal with a gap a charged one may cost less.", "The values leave out spin–orbit coupling.", "The remaining notes are on the crystal's structure and ground state.", "With spin–orbit coupling a gap in r²SCAN+rVV10 is usually too narrow, so it needn't be nearer the real one than the gap without."], "caution": "Some of these results are doubtful; see the notes after them.", "values": {"formation_energy_with_its_atom_put_in_its_element_eV": 1.42, "the_same_with_no_atom_moved_eV": 1.92, "element_as": "rhombohedral Sb (space group R-3m)", "change_of_net_moment_muB": null}, "structure": {"origin_choice": 2, "cell": {"a": 14.717}, "sites": [["Na", "16c", 0, 0, 0], ["Na", "48f", 0.3963, 0.125, 0.125], ["Sn", "8a", 0.125, 0.125, 0.125], ["Sb", "32e", 0.2366, 0.2366, 0.2366]], "relaxed_in": "r²SCAN+rVV10", "starting_structure": "a measured one from the Crystallography Open Database"}, "ground_state": {"method": "r²SCAN+rVV10", "program": "dft", "energy_above_hull_meV_per_atom": 0, "magnetic_order": "none"}, "notes_on_the_results": {"notes": ["Relaxing moves the nearest atoms: 1 Sn by 0.43 Å inwards; 6 Na by 0.14 to 0.36 Å outwards.", "It has no moment in this cell, where both spins share an odd number of electrons equally, though a lone vacancy would have at least one unpaired. The crystal's gap in r²SCAN+rVV10 is 0.46 eV, and the vacancy leaves 1.0 electrons in the conduction band or near it. Electrons or holes crowd the band of so small a cell, and an estimate of that, 0.36 eV, has been taken off the energy. Even so, the vacancy's energy can lie 0.5 eV from a lone one's.", "A learned potential (PET-OMat) gave DFT its first guess, and found no other low minimum by pushing the atoms around this vacancy. From the undistorted crystal, DFT reached the same energy.", "The remaining notes are on the crystal's structure and ground state.", "The ground state's band edges weren't searched for again with spin–orbit coupling, so its gap with that may be too wide.", "In r²SCAN+rVV10, a gap as narrow as this crystal's is often half the real one, or less."]}, "run_times": {"this_property": ["The learned potential PET-OMat, relaxations of a supercell with a vacancy (77 atoms, 1 defect position): 57 s on 16 vCPUs (AMD EPYC).", "r²SCAN+rVV10 relaxation in a fixed cell, 3 runs (9 k-points): from 52 s (78 atoms, 5 steps) to 77 s (77 atoms, 5 steps) on 16 vCPUs (AMD EPYC), summing to 3.3 min.", "r²SCAN+rVV10 single point, 6 runs (77 atoms): from 41 s (9 k-points) to 96 s (9 k-points, spin-polarised) on 16 vCPUs (AMD EPYC), summing to 7.9 min.", "r²SCAN+rVV10 single point, 2 runs (26 atoms): 16 s (3×3×3 k-mesh) and 33 s (48 k-points) on 4 vCPUs (AMD EPYC).", "Together these used 3.3 vCPU-hours.", "Its runs, timed or not, include those on the perfect crystal, but not any shared ones behind its element's energy."]}}